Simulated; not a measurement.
{"formula": "ScMgZrAg", "space_group": "P4mm", "property": "orbital make-up of the electronic states", "method": {"name": "r²SCAN, with Löwdin's projections of the states", "program": "our DFT code", "known_error": "In our tests on 61 crystals, our DFT code and VASP agreed within 0.05 eV on a centre and 1 point on a share nine times in ten, but another choice of orbitals often changes a share by 10 to 60% of itself, and typically moves a centre by 0.1 eV, or by 0.3 for an early metal's d and 0.7 for a metal's p."}, "notes": ["Our DFT code projects the states on free atoms' orbitals, made orthogonal by Löwdin's method, and our own script averages over energy, so counts and shares are approximate.", "A shell's centre is the mean energy of the middle 80% of its filled states, over all its element's atoms, and its marks are the means around their 10% and 90% points. Its count includes its share of the bonds, so a formally empty shell has one too.", "Energies are from the Fermi level, and states are counted down to −12 eV, or −17 for Sc 3d and Zr 4d. A shell may have gaps between its marks, so its centre is a mean and needn't be a level. Weight in a distant band can pull a mark far out, and the centre too.", "Densities of states are of both spins, and are converged to about 5%, except beside narrow peaks and in dips. Those at the Fermi level are averaged over about 0.1 eV, so beside a steep edge they take in its tail.", "The rest of the states lies in shells that aren't named, such as most elements' outer s, or in no orbital, as between the atoms. Most metals' empty p shells aren't projected on, so their neighbours' counts and shares take in part of that weight.", "The d shell of Sc is wide enough to take in part of the neighbours' states, so its weight in the filled states and at the Fermi level can be too high."], "values": {"filled_shells": {"Sc 3d": {"electrons_per_atom": 1.9, "centre_eV": -0.89, "lower_mark_eV": -3.4, "upper_mark_eV": -0.1}, "Zr 4d": {"electrons_per_atom": 3.4, "centre_eV": -0.9, "lower_mark_eV": -2.2, "upper_mark_eV": -0.1}, "Ag 4d": {"electrons_per_atom": 9.8, "centre_eV": -5.09, "lower_mark_eV": -5.6, "upper_mark_eV": -4.4}}, "states_at_the_fermi_level_per_eV_per_atom": 0.84, "mean_states_per_eV_per_atom_in_ranges_from_the_fermi_level": {"−1.5 to 0 eV": 0.93, "−0.3 to 0 eV": 1.43, "0 to 0.3 eV": 0.48, "0 to 1.5 eV": 0.64}, "shares_at_the_fermi_level_percent": {"Zr 4d": 43, "Sc 3d": 31, "Ag 4d": 1, "the rest": 25}, "states_at_the_fermi_level_per_eV_per_atom_of_its_element": {"Sc 3d": 1.04, "Zr 4d": 1.45, "Ag 4d": 0.036}}, "structure": {"cell": {"a": 3.164, "c": 8.468}, "sites": [["Sc", "1a", 0, 0, 0], ["Mg", "1a", 0, 0, 0.455], ["Zr", "1b", 0.5, 0.5, 0.7369], ["Ag", "1b", 0.5, 0.5, 0.2377]], "relaxed_in": "r²SCAN", "starting_structure": "a calculated one from the Alexandria database"}, "ground_state": {"method": "r²SCAN", "program": "our DFT code", "energy_above_hull_meV_per_atom": 39, "magnetic_order": "none"}, "notes_on_the_results": {"notes": ["Within 1.5 eV of the Fermi level the density of states, per eV and atom and averaged over about 0.1 eV, is highest (1.54) at −0.20 eV. It stays above half of that from −0.78 to +0.03 eV. Within 1.5 eV of the Fermi level it is lowest (0.38) at +0.55 eV."]}, "run_times": {"this_property": ["Our DFT code, r²SCAN single point with density of states (4 atoms, 605 k-points, 3,528-point k-mesh for the density of states): 35 s on 4 vCPUs (AMD EPYC)."]}}